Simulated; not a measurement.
{"material": "amorphous Y₀.₆B₀.₄O₀.₉₁N₀.₃₉ on GaN", "family": "amorphous insulators on GaN and silicon carbide", "design": {"channel": "GaN", "host": "Y", "guest": "B", "share": 0.4, "nitrogen": 0.3}, "what": "one cell of amorphous Y₀.₆B₀.₄O₀.₉₁N₀.₃₉", "formula": "Y30B20N20O45", "method": "Quenched from the melt with the learned potential PET-MAD, which also gave the vibrations, and relaxed with its cell in r²SCAN (our DFT code). The gap with vibrations is from one snapshot, so its difference from the gap at rest is noisy. A gap is at Γ. It passes over one filled level for every 20 anions, and up to as many empty ones that are spread over fewer than ten atoms. The optical permittivity is from r²SCAN in VASP.", "check_against_measurements": {"summary": "Barriers for holes were compared with 18 photoemission values from three groups, mostly of simple oxides on GaN. A change of insulator within one group's values was 0.63 eV off, against 1.03 eV for predicting no change, but among the metal oxides alone it was hardly better than predicting no change. Barriers for electrons failed the same check (1.6 eV off, no better than no change), and oxynitrides, the interface's own dipole and the other properties are unchecked.", "properties": {"barrier for holes": {"bar": "missed, with an error in a change of 0.63 eV, where 0.5 was allowed and predicting no change gives 1.03", "least_change_taken_as_resolved": "0.65 eV"}}, "failed": {"barrier for electrons": "an error in a change of 1.63 eV, against a bar of 0.50 and 1.60 for predicting no change"}}, "known_limit": "Against 12 measured cases on GaN and SiC, ten of this method's conduction edges were within about 0.8 eV, as often high as low. MgO's was about 3 eV too low, and that of an oxide of Al and Ti 1.5 eV too high. So a change in the barrier for electrons between insulators was no better than predicting none.", "caveats": ["By our own rule, a cell is partly crystallised if its cations' strongest Bragg peak is over half a perfect crystal's. Glassy ones have 0.15 to 0.4 of it, and some lie between.", "The hybrid's gaps of these glasses can miss those of real films by about 2 eV either way. Silica's is 9.9 eV against a measured 8.9 (Afanas'ev and Stesmans, 2000), and MgO's barriers on GaN are 2.3 eV for holes and 0.1 for electrons, against a measured 1.2 and 2.8 (Supardan and colleagues, 2019)."], "quench_ps": 13.8, "partly_crystallised": false, "density_g_cm3": 3.982, "optical_permittivity_zz": 3.605, "gap_ev": {"r2scan": 3.443, "hse06": 4.349, "dielectric_dependent_pbe0": 5.308, "dielectric_dependent_pbe0_with_vibrations": 5.029}, "cations": {"B": {"anions_around": 2.75, "median_bond_angstrom": 1.397}, "Y": {"anions_around": 6.2, "median_bond_angstrom": 2.332}}, "largest_force_left_ev_angstrom": 0.023, "structure_from_learned_potential": {"lattice_angstrom": [[11.764, 0.0, 0.0], [0.0, 11.764, 0.0], [0.0, 0.0, 11.764]], "sites_fractional": [["N", 0.4556, 0.516, 0.1432], ["Y", 0.3436, 0.1754, 0.2448], ["Y", 0.285, 0.9693, 0.756], ["O", 0.1672, 0.208, 0.3124], ["Y", 0.3022, 0.3538, 0.8298], ["N", 0.3002, 0.993, 0.2787], ["Y", 0.596, 0.2961, 0.3684], ["B", 0.433, 0.4426, 0.2246], ["O", 0.9793, 0.7629, 0.2375], ["N", 0.1492, 0.2809, 0.9825], ["N", 0.3842, 0.3317, 0.6653], ["O", 0.6199, 0.9546, 0.7101], ["O", 0.8058, 0.8265, 0.5498], ["O", 0.5173, 0.8661, 0.5094], ["N", 0.1938, 0.5371, 0.8201], ["Y", 0.2142, 0.9449, 0.0958], ["Y", 0.8854, 0.8573, 0.0795], ["O", 0.2035, 0.6486, 0.5085], ["O", 0.1101, 0.8754, 0.7348], ["Y", 0.3351, 0.6924, 0.1935], ["Y", 0.0329, 0.395, 0.5404], ["B", 0.9143, 0.7872, 0.5654], ["Y", 0.8388, 0.1739, 0.5512], ["Y", 0.3988, 0.467, 0.5347], ["B", 0.4214, 0.7183, 0.7007], ["O", 0.2267, 0.3791, 0.4934], ["B", 0.1533, 0.5412, 0.1201], ["B", 0.5032, 0.5836, 0.0556], ["B", 0.2183, 0.1781, 0.9683], ["Y", 0.9522, 0.3683, 0.0031], ["N", 0.395, 0.87, 0.1374], ["O", 0.5577, 0.5457, 0.9572], ["O", 0.1862, 0.577, 0.2236], ["O", 0.1886, 0.0764, 0.6459], ["N", 0.4449, 0.0784, 0.6589], ["B", 0.5321, 0.0145, 0.6855], ["O", 0.8442, 0.5017, 0.0829], ["O", 0.129, 0.3581, 0.7323], ["O", 0.4448, 0.6383, 0.6119], ["Y", 0.0716, 0.6589, 0.3792], ["N", 0.9069, 0.2767, 0.1796], ["B", 0.541, 0.4393, 0.8965], ["N", 0.5012, 0.7021, 0.0774], ["O", 0.9342, 0.0412, 0.6901], ["B", 0.7991, 0.6114, 0.0952], ["N", 0.7378, 0.5808, 0.7033], ["N", 0.763, 0.6485, 0.2042], ["O", 0.4166, 0.1829, 0.4228], ["Y", 0.3561, 0.7728, 0.4925], ["B", 0.0872, 0.8699, 0.8509], ["B", 0.1251, 0.5606, 0.9178], ["B", 0.8116, 0.2276, 0.7987], ["N", 0.504, 0.0317, 0.2418], ["O", 0.6629, 0.6738, 0.4451], ["O", 0.0402, 0.463, 0.3612], ["Y", 0.5254, 0.0344, 0.4395], ["O", 0.5115, 0.7342, 0.7742], ["B", 0.1156, 0.4725, 0.7465], ["Y", 0.6672, 0.0263, 0.1344], ["O", 0.0105, 0.5429, 0.9198], ["O", 0.5719, 0.8886, 0.0228], ["Y", 0.0536, 0.9868, 0.5502], ["Y", 0.0568, 0.1808, 0.7588], ["N", 0.3244, 0.7893, 0.6912], ["O", 0.7928, 0.9866, 0.9865], ["Y", 0.566, 0.2677, 0.6667], ["B", 0.7973, 0.2431, 0.1922], ["O", 0.7536, 0.8004, 0.7974], ["O", 0.4545, 0.3729, 0.9258], ["O", 0.0388, 0.5288, 0.6801], ["O", 0.6521, 0.1634, 0.4922], ["O", 0.2417, 0.1515, 0.856], ["Y", 0.8644, 0.4752, 0.274], ["O", 0.9402, 0.0693, 0.4253], ["B", 0.4912, 0.825, 0.0776], ["O", 0.7741, 0.9105, 0.2231], ["Y", 0.8856, 0.6661, 0.8153], ["O", 0.69, 0.4534, 0.3337], ["O", 0.9931, 0.8196, 0.8972], ["Y", 0.1533, 0.6943, 0.6775], ["O", 0.8494, 0.3581, 0.5042], ["O", 0.1771, 0.6001, 0.0229], ["O", 0.8874, 0.6065, 0.4176], ["Y", 0.0074, 0.1249, 0.267], ["N", 0.4185, 0.3898, 0.3231], ["Y", 0.7429, 0.5123, 0.5159], ["O", 0.9557, 0.7328, 0.6575], ["N", 0.1777, 0.8166, 0.2724], ["B", 0.6775, 0.5017, 0.7554], ["N", 0.6151, 0.4192, 0.8014], ["Y", 0.2904, 0.2081, 0.5563], ["O", 0.5792, 0.4012, 0.5332], ["O", 0.7979, 0.6832, 0.9973], ["O", 0.1754, 0.9151, 0.9153], ["O", 0.4194, 0.6711, 0.3467], ["O", 0.9907, 0.8129, 0.4773], ["Y", 0.626, 0.7381, 0.9168], ["B", 0.2301, 0.9122, 0.3368], ["Y", 0.2003, 0.3924, 0.3132], ["B", 0.0628, 0.848, 0.2316], ["O", 0.2778, 0.3347, 0.1427], ["B", 0.4085, 0.9618, 0.2203], ["N", 0.7334, 0.1788, 0.7331], ["N", 0.6923, 0.2079, 0.2116], ["Y", 0.8125, 0.7746, 0.3534], ["O", 0.1051, 0.4324, 0.1144], ["O", 0.0246, 0.2204, 0.5835], ["Y", 0.5945, 0.6088, 0.2862], ["Y", 0.6391, 0.7682, 0.619], ["B", 0.185, 0.3419, 0.0778], ["O", 0.2621, 0.1182, 0.0585], ["N", 0.0382, 0.9532, 0.1727], ["Y", 0.7925, 0.9852, 0.8006], ["N", 0.9023, 0.2605, 0.8572], ["O", 0.2199, 0.9162, 0.4539]]}, "structure_after_r2scan": {"lattice_angstrom": [[11.807, 0.135, -0.081], [0.135, 11.82, 0.042], [-0.081, 0.042, 11.606]], "sites_fractional": [["N", 0.4565, 0.5151, 0.1432], ["Y", 0.3418, 0.1639, 0.2398], ["Y", 0.2848, 0.9708, 0.7546], ["O", 0.1669, 0.2036, 0.3113], ["Y", 0.3067, 0.3502, 0.8324], ["N", 0.3022, 0.984, 0.2831], ["Y", 0.5911, 0.3033, 0.371], ["B", 0.4302, 0.4528, 0.2327], ["O", 0.9792, 0.7604, 0.2352], ["N", 0.1458, 0.2729, 0.9859], ["N", 0.3862, 0.3331, 0.6669], ["O", 0.6236, 0.9597, 0.7027], ["O", 0.8071, 0.8284, 0.55], ["O", 0.5153, 0.8706, 0.5089], ["N", 0.1966, 0.5333, 0.822], ["Y", 0.2073, 0.9419, 0.092], ["Y", 0.8833, 0.8592, 0.0782], ["O", 0.2114, 0.642, 0.5084], ["O", 0.1107, 0.8737, 0.7279], ["Y", 0.3322, 0.6911, 0.1883], ["Y", 0.03, 0.3975, 0.539], ["B", 0.9155, 0.7866, 0.5661], ["Y", 0.8383, 0.1774, 0.5484], ["Y", 0.393, 0.4724, 0.5368], ["B", 0.4243, 0.7207, 0.7018], ["O", 0.2223, 0.3755, 0.4972], ["B", 0.1558, 0.5385, 0.1222], ["B", 0.5022, 0.5824, 0.0549], ["B", 0.2201, 0.1743, 0.9682], ["Y", 0.9514, 0.3682, 0.0064], ["N", 0.3884, 0.8681, 0.1265], ["O", 0.5583, 0.5443, 0.9567], ["O", 0.1895, 0.5724, 0.2272], ["O", 0.1868, 0.0794, 0.6427], ["N", 0.4404, 0.0783, 0.6586], ["B", 0.5312, 0.0164, 0.6826], ["O", 0.8487, 0.5029, 0.0865], ["O", 0.1317, 0.3564, 0.7356], ["O", 0.4485, 0.6418, 0.6124], ["Y", 0.0728, 0.654, 0.3785], ["N", 0.9002, 0.2751, 0.1824], ["B", 0.5455, 0.4376, 0.898], ["N", 0.5009, 0.7003, 0.0763], ["O", 0.9378, 0.0415, 0.6926], ["B", 0.8035, 0.6125, 0.0988], ["N", 0.7403, 0.5804, 0.7087], ["N", 0.7635, 0.6479, 0.2068], ["O", 0.4182, 0.1867, 0.4158], ["Y", 0.3583, 0.776, 0.4908], ["B", 0.081, 0.8779, 0.8434], ["B", 0.1279, 0.5592, 0.9187], ["B", 0.8129, 0.2295, 0.8007], ["N", 0.4992, 0.0246, 0.2355], ["O", 0.6647, 0.678, 0.4457], ["O", 0.0411, 0.4608, 0.3566], ["Y", 0.5286, 0.0363, 0.4333], ["O", 0.516, 0.7411, 0.7734], ["B", 0.1189, 0.4708, 0.7468], ["Y", 0.6627, 0.0269, 0.1309], ["O", 0.0138, 0.5432, 0.9199], ["O", 0.5715, 0.8843, 0.0226], ["Y", 0.0532, 0.9828, 0.5527], ["Y", 0.0575, 0.1833, 0.762], ["N", 0.324, 0.7889, 0.6939], ["O", 0.7888, 0.9891, 0.9845], ["Y", 0.5688, 0.2705, 0.6694], ["B", 0.7924, 0.2398, 0.197], ["O", 0.7529, 0.8006, 0.7977], ["O", 0.4617, 0.37, 0.9267], ["O", 0.0434, 0.5291, 0.6769], ["O", 0.6486, 0.1685, 0.4951], ["O", 0.2501, 0.1549, 0.8553], ["Y", 0.8606, 0.4685, 0.2808], ["O", 0.9419, 0.0719, 0.4262], ["B", 0.4883, 0.8229, 0.0729], ["O", 0.7709, 0.9094, 0.2213], ["Y", 0.888, 0.6662, 0.8168], ["O", 0.6822, 0.4588, 0.334], ["O", 0.99, 0.827, 0.8917], ["Y", 0.1564, 0.6926, 0.6766], ["O", 0.8464, 0.3611, 0.4889], ["O", 0.1782, 0.6, 0.0254], ["O", 0.8897, 0.603, 0.4236], ["Y", 0.0077, 0.1237, 0.2665], ["N", 0.4121, 0.4088, 0.3356], ["Y", 0.7388, 0.5148, 0.5171], ["O", 0.957, 0.732, 0.6601], ["N", 0.1766, 0.813, 0.2698], ["B", 0.6821, 0.5005, 0.7599], ["N", 0.622, 0.4171, 0.8053], ["Y", 0.295, 0.2074, 0.557], ["O", 0.5784, 0.4055, 0.5374], ["O", 0.8043, 0.6853, 0.0], ["O", 0.161, 0.9355, 0.9084], ["O", 0.421, 0.6825, 0.3416], ["O", 0.9911, 0.8087, 0.4772], ["Y", 0.6293, 0.7346, 0.9186], ["B", 0.2273, 0.9065, 0.3359], ["Y", 0.2023, 0.3866, 0.3146], ["B", 0.0609, 0.8451, 0.2308], ["O", 0.2815, 0.3279, 0.1419], ["B", 0.4051, 0.9535, 0.2161], ["N", 0.7363, 0.1786, 0.7346], ["N", 0.6891, 0.2045, 0.2193], ["Y", 0.8144, 0.7714, 0.3529], ["O", 0.1099, 0.4306, 0.113], ["O", 0.0142, 0.2277, 0.5891], ["Y", 0.594, 0.617, 0.2837], ["Y", 0.6406, 0.7723, 0.6199], ["B", 0.1863, 0.3366, 0.0781], ["O", 0.2631, 0.1105, 0.0583], ["N", 0.0347, 0.9517, 0.1736], ["Y", 0.7945, 0.9848, 0.7974], ["N", 0.9039, 0.265, 0.8574], ["O", 0.2127, 0.9103, 0.454]]}, "run_times": ["r²SCAN and HSE06 on the channel's crystal in our DFT code (4 atoms): 11 s on 16 vCPUs (Intel Xeon).", "melt, quench and vibrations of the glass with PET-MAD, 6 runs (115 atoms): 1,959 to 2,576 s each on 4 vCPUs (AMD EPYC).", "r²SCAN relaxation of the glass in our DFT code, 6 runs (115 atoms): 217 to 849 s each on 16 vCPUs (Intel Xeon).", "levels of the glass in our DFT code, once with HSE06 and twice with dielectric-dependent PBE0, 6 runs (115 atoms): 375 to 1,295 s each on 16 vCPUs (Intel Xeon).", "melt and quench of the insulator on the channel with PET-MAD, 10 runs (291 atoms): 919 to 2,145 s each on 16 vCPUs (AMD EPYC).", "r²SCAN relaxation of the stack in our DFT code, 10 runs (381 atoms): 495 to 1,134 s each on 16 vCPUs (Intel Xeon)."]}